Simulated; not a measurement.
{"series": "Ions by the loss of X from NbX5, in the gas", "what_changes": "the ligand X", "about": "These values are gathered from the members' own records, and the series may have further members that aren't given here. A pair of members is compared in the methods that have both. The methods disagree on it if two put it in opposite orders, each by more than any stated margin, and it's otherwise too close to tell if one is within that margin. Signs are counted likewise. A percentage is null where the mean size is within the margin. Agreement between methods doesn't show that they're right.", "quantities": [{"quantity": "the threshold at 0 K of dissociative attachment, with the electron on what is lost, in eV", "methods_and_checks": ["A threshold is the least energy that an electron has to bring for the parts at rest, with no barrier or resonance calculated, and a negative one means that the step gives out energy. Single points in PySCF, in a triple-zeta basis with diffuse functions (quadruple zeta for CCSD(T)), on ωB97X-D3(BJ) structures, with a shared spin–orbit shift and, unless the value is vertical, zero-point energy. A member may never have been made. Each ion has the lowest form that any start reached. Other isomers weren't searched for, and may lie lower. Thresholds of attachment aren't checked against measurements."], "members": [{"member": "e⁻ + NbH5 → NbH4 + H⁻ (X = H)", "ωB97M-V": 1.56, "PBE0-D3(BJ)": 1.69, "r²SCAN-D4": 1.71, "B2GP-PLYP-D3(BJ)": 1.79, "CCSD(T)": 1.67}, {"member": "e⁻ + NbMe5 → NbMe4 + CH3⁻ (X = Me)", "ωB97M-V": 1.8, "PBE0-D3(BJ)": 1.92, "r²SCAN-D4": 1.97, "B2GP-PLYP-D3(BJ)": 2.0, "CCSD(T)": 1.95}, {"member": "e⁻ + NbF5 → NbF4 + F⁻ (X = F)", "ωB97M-V": 1.9, "PBE0-D3(BJ)": 1.96, "r²SCAN-D4": 2.23, "B2GP-PLYP-D3(BJ)": 1.95, "CCSD(T)": 1.98}, {"member": "e⁻ + NbCl5 → NbCl4 + Cl⁻ (X = Cl)", "ωB97M-V": -0.86, "PBE0-D3(BJ)": -0.63, "r²SCAN-D4": -0.45, "B2GP-PLYP-D3(BJ)": -0.5, "CCSD(T)": -0.64}, {"member": "e⁻ + NbBr5 → NbBr4 + Br⁻ (X = Br)", "ωB97M-V": -1.35, "PBE0-D3(BJ)": -1.07, "r²SCAN-D4": -0.94, "B2GP-PLYP-D3(BJ)": -0.84, "CCSD(T)": -1.12}, {"member": "e⁻ + NbI5 → NbI4 + I⁻ (X = I)", "ωB97M-V": -1.89, "PBE0-D3(BJ)": -1.54, "r²SCAN-D4": -1.55, "B2GP-PLYP-D3(BJ)": -1.17, "CCSD(T)": -1.65}, {"member": "e⁻ + Nb(NH2)5 → Nb(NH2)4 + NH2⁻ (X = NH2, amido)", "ωB97M-V": 2.02, "PBE0-D3(BJ)": 2.11, "r²SCAN-D4": 2.25, "B2GP-PLYP-D3(BJ)": 2.19, "CCSD(T)": 2.14}, {"member": "e⁻ + Nb(NMe2)5 → Nb(NMe2)4 + NMe2⁻ (X = NMe2, dimethylamido)", "ωB97M-V": 1.6, "PBE0-D3(BJ)": 1.58, "r²SCAN-D4": 1.72, "B2GP-PLYP-D3(BJ)": 1.88}, {"member": "e⁻ + Nb(OEt)5 → Nb(OEt)4 + OEt⁻ (X = OEt, ethoxo)", "ωB97M-V": 2.22, "PBE0-D3(BJ)": 2.2, "r²SCAN-D4": 2.34, "B2GP-PLYP-D3(BJ)": 2.44}, {"member": "e⁻ + Nb(SH)5 → Nb(SH)4 + SH⁻ (X = SH, sulfanyl)", "ωB97M-V": -0.42, "PBE0-D3(BJ)": -0.2, "r²SCAN-D4": -0.15, "B2GP-PLYP-D3(BJ)": 0.03, "CCSD(T)": -0.17}], "agreement": {"margin": 0.05, "all methods": {"on_each_member's_sign": {"agree": 9, "disagree": 0, "too_close_to_tell": 1}, "on_each_pair's_order": {"agree": 42, "disagree": 1, "too_close_to_tell": 2}}, "PBE0-D3(BJ) against ωB97M-V": {"on_each_member's_sign": {"agree": 10, "disagree": 0}, "on_each_pair's_order": {"agree": 43, "disagree": 0, "too_close_to_tell": 2}, "mean_difference": 0.144, "mean_absolute_difference_as_percent_of_the_mean_size": 9.7, "mean_absolute_difference_in_changes_between_members_as_percent_of_their_mean_size": 8.2}, "r²SCAN-D4 against ωB97M-V": {"on_each_member's_sign": {"agree": 10, "disagree": 0}, "on_each_pair's_order": {"agree": 43, "disagree": 0, "too_close_to_tell": 2}, "mean_difference": 0.255, "mean_absolute_difference_as_percent_of_the_mean_size": 16.3, "mean_absolute_difference_in_changes_between_members_as_percent_of_their_mean_size": 7.5}, "B2GP-PLYP-D3(BJ) against ωB97M-V": {"on_each_member's_sign": {"agree": 9, "disagree": 0, "too_close_to_tell": 1}, "on_each_pair's_order": {"agree": 43, "disagree": 0, "too_close_to_tell": 2}, "mean_difference": 0.319, "mean_absolute_difference_as_percent_of_the_mean_size": 20.4, "mean_absolute_difference_in_changes_between_members_as_percent_of_their_mean_size": 12.5}, "CCSD(T) against ωB97M-V": {"on_each_member's_sign": {"agree": 8, "disagree": 0}, "on_each_pair's_order": {"agree": 27, "disagree": 0, "too_close_to_tell": 1}, "mean_difference": 0.175, "mean_absolute_difference_as_percent_of_the_mean_size": 11.9, "mean_absolute_difference_in_changes_between_members_as_percent_of_their_mean_size": 4.2}}}, {"quantity": "the threshold at 0 K of dissociative ionisation, in eV", "methods_and_checks": ["A threshold is the least energy that an electron has to bring for the parts at rest, with no barrier or resonance calculated, and a negative one means that the step gives out energy. Single points in PySCF, in a triple-zeta basis with diffuse functions (quadruple zeta for CCSD(T)), on ωB97X-D3(BJ) structures, with a shared spin–orbit shift and, unless the value is vertical, zero-point energy. A member may never have been made. Each ion has the lowest form that any start reached. Other isomers weren't searched for, and may lie lower. The check that follows covers only the members that are marked as within it. On 16 measured thresholds of dissociative ionisation (of halomethanes, three hydrides and three carbonyls), ωB97M-V is off by a mean of 0.25 eV (2.1%), which passes the limit of 3% that was set beforehand, as do its trends."], "members": [{"member": "e⁻ + NbH5 → NbH4⁺ (rearranged) + H + 2 e⁻ (X = H)", "note": "NbH4⁺ has 2 new H–H contacts at a bonding distance (0.89 Å). So this value isn't comparable with an intact ion's.", "ωB97M-V": 10.02, "PBE0-D3(BJ)": 9.88, "r²SCAN-D4": 10.16, "B2GP-PLYP-D3(BJ)": 9.97, "CCSD(T)": 10.16}, {"member": "e⁻ + NbMe5 → NbMe4⁺ + CH3 + 2 e⁻ (X = Me)", "ωB97M-V": 8.08, "PBE0-D3(BJ)": 7.95, "r²SCAN-D4": 7.83, "B2GP-PLYP-D3(BJ)": 8.04, "CCSD(T)": 8.2}, {"member": "e⁻ + NbF5 → NbF4⁺ + F + 2 e⁻ (X = F)", "ωB97M-V": 13.48, "PBE0-D3(BJ)": 13.37, "r²SCAN-D4": 13.52, "B2GP-PLYP-D3(BJ)": 13.47, "CCSD(T)": 13.52}, {"member": "e⁻ + NbCl5 → NbCl4⁺ + Cl + 2 e⁻ (X = Cl)", "ωB97M-V": 10.65, "PBE0-D3(BJ)": 10.66, "r²SCAN-D4": 10.71, "B2GP-PLYP-D3(BJ)": 10.63, "CCSD(T)": 10.62}, {"member": "e⁻ + NbBr5 → NbBr4⁺ + Br + 2 e⁻ (X = Br)", "ωB97M-V": 9.56, "PBE0-D3(BJ)": 9.66, "r²SCAN-D4": 9.68, "B2GP-PLYP-D3(BJ)": 9.62, "CCSD(T)": 9.57}, {"member": "e⁻ + NbI5 → NbI4⁺ + I + 2 e⁻ (X = I)", "ωB97M-V": 8.44, "PBE0-D3(BJ)": 8.57, "r²SCAN-D4": 8.45, "B2GP-PLYP-D3(BJ)": 8.5, "CCSD(T)": 8.33}, {"member": "e⁻ + Nb(NH2)5 → Nb(NH2)4⁺ + NH2 + 2 e⁻ (X = NH2, amido)", "ωB97M-V": 8.4, "PBE0-D3(BJ)": 8.26, "r²SCAN-D4": 8.24, "B2GP-PLYP-D3(BJ)": 8.39, "CCSD(T)": 8.5}, {"member": "e⁻ + Nb(NMe2)5 → Nb(NMe2)4⁺ + NMe2 + 2 e⁻ (X = NMe2, dimethylamido)", "ωB97M-V": 7.05, "PBE0-D3(BJ)": 6.84, "r²SCAN-D4": 6.82, "B2GP-PLYP-D3(BJ)": 6.99}, {"member": "e⁻ + Nb(OEt)5 → Nb(OEt)4⁺ + OEt + 2 e⁻ (X = OEt, ethoxo)", "note": "OEt keeps 1 imaginary mode, of up to 64i cm⁻¹, which pushing the atoms that way didn't remove.", "ωB97M-V": 8.61, "PBE0-D3(BJ)": 8.39, "r²SCAN-D4": 8.51, "B2GP-PLYP-D3(BJ)": 8.59}, {"member": "e⁻ + Nb(SH)5 → Nb(SH)4⁺ + SH + 2 e⁻ (X = SH, sulfanyl)", "ωB97M-V": 9.28, "PBE0-D3(BJ)": 9.33, "r²SCAN-D4": 9.26, "B2GP-PLYP-D3(BJ)": 9.33, "CCSD(T)": 9.35}], "agreement": {"margin": 0.05, "all methods": {"on_each_member's_sign": {"agree": 10, "disagree": 0}, "on_each_pair's_order": {"agree": 43, "disagree": 2}}, "PBE0-D3(BJ) against ωB97M-V": {"on_each_member's_sign": {"agree": 10, "disagree": 0}, "on_each_pair's_order": {"agree": 43, "disagree": 1, "too_close_to_tell": 1}, "mean_difference": -0.066, "mean_absolute_difference_as_percent_of_the_mean_size": 1.3, "mean_absolute_difference_in_changes_between_members_as_percent_of_their_mean_size": 7.7}, "r²SCAN-D4 against ωB97M-V": {"on_each_member's_sign": {"agree": 10, "disagree": 0}, "on_each_pair's_order": {"agree": 44, "disagree": 0, "too_close_to_tell": 1}, "mean_difference": -0.039, "mean_absolute_difference_as_percent_of_the_mean_size": 1.2, "mean_absolute_difference_in_changes_between_members_as_percent_of_their_mean_size": 8.5}, "B2GP-PLYP-D3(BJ) against ωB97M-V": {"on_each_member's_sign": {"agree": 10, "disagree": 0}, "on_each_pair's_order": {"agree": 44, "disagree": 0, "too_close_to_tell": 1}, "mean_difference": -0.004, "mean_absolute_difference_as_percent_of_the_mean_size": 0.4, "mean_absolute_difference_in_changes_between_members_as_percent_of_their_mean_size": 2.7}, "CCSD(T) against ωB97M-V": {"on_each_member's_sign": {"agree": 8, "disagree": 0}, "on_each_pair's_order": {"agree": 27, "disagree": 0, "too_close_to_tell": 1}, "mean_difference": 0.0425, "mean_absolute_difference_as_percent_of_the_mean_size": 0.8, "mean_absolute_difference_in_changes_between_members_as_percent_of_their_mean_size": 5.2}}}, {"quantity": "the threshold at 0 K of dissociative attachment, with the electron on what remains, in eV", "methods_and_checks": ["A threshold is the least energy that an electron has to bring for the parts at rest, with no barrier or resonance calculated, and a negative one means that the step gives out energy. Single points in PySCF, in a triple-zeta basis with diffuse functions (quadruple zeta for CCSD(T)), on ωB97X-D3(BJ) structures, with a shared spin–orbit shift and, unless the value is vertical, zero-point energy. A member may never have been made. Each ion has the lowest form that any start reached. Other isomers weren't searched for, and may lie lower. Thresholds of attachment aren't checked against measurements."], "members": [{"member": "e⁻ + NbH5 → NbH4⁻ + H (X = H)", "ωB97M-V": 0.57, "PBE0-D3(BJ)": 0.53, "r²SCAN-D4": 0.6, "B2GP-PLYP-D3(BJ)": 0.65, "CCSD(T)": 0.66}, {"member": "e⁻ + NbMe5 → NbMe4⁻ + CH3 (X = Me)", "ωB97M-V": 1.12, "PBE0-D3(BJ)": 1.17, "r²SCAN-D4": 1.17, "B2GP-PLYP-D3(BJ)": 1.29, "CCSD(T)": 1.23}, {"member": "e⁻ + NbF5 → NbF4⁻ + F (X = F)", "ωB97M-V": 3.57, "PBE0-D3(BJ)": 3.81, "r²SCAN-D4": 4.19, "B2GP-PLYP-D3(BJ)": 3.72, "CCSD(T)": 3.6}, {"member": "e⁻ + NbCl5 → NbCl4⁻ + Cl (X = Cl)", "note": "CCSD(T) is unsure, since its triples move it by 0.77 eV for this value.", "ωB97M-V": 0.03, "PBE0-D3(BJ)": 0.34, "r²SCAN-D4": 0.69, "B2GP-PLYP-D3(BJ)": 0.51, "CCSD(T)": 0.3}, {"member": "e⁻ + NbBr5 → NbBr4⁻ + Br (X = Br)", "note": "ωB97M-V is 0.41 eV from CCSD(T) for this value, so the main value is unsure. CCSD(T) is unsure, since its triples move it by 0.83 eV for this value.", "ωB97M-V": -1.04, "PBE0-D3(BJ)": -0.54, "r²SCAN-D4": -0.22, "B2GP-PLYP-D3(BJ)": -0.22, "CCSD(T)": -0.63}, {"member": "e⁻ + NbI5 → NbI4⁻ + I (X = I)", "note": "ωB97M-V is 0.51 eV from CCSD(T) for this value, so the main value is unsure. CCSD(T) is unsure, since its triples move it by 0.89 eV for this value.", "ωB97M-V": -2.17, "PBE0-D3(BJ)": -1.53, "r²SCAN-D4": -1.41, "B2GP-PLYP-D3(BJ)": -0.98, "CCSD(T)": -1.66}, {"member": "e⁻ + Nb(NH2)5 → Nb(NH2)4⁻ + NH2 (X = NH2, amido)", "note": "The methods disagree on the spin of Nb(NH2)4⁻: the singlet is lower in B2GP-PLYP-D3(BJ), by up to 0.03 eV. The relaxed Nb(NH2)4⁻ is taken as the triplet in every method.", "ωB97M-V": 3.03, "PBE0-D3(BJ)": 3.08, "r²SCAN-D4": 3.15, "B2GP-PLYP-D3(BJ)": 3.25, "CCSD(T)": 3.14}, {"member": "e⁻ + Nb(NMe2)5 → Nb(NMe2)4⁻ + NMe2 (X = NMe2, dimethylamido)", "note": "The triplet of Nb(NMe2)4⁻ lies too close to its singlet to be sure of its spin.", "ωB97M-V": 2.32, "PBE0-D3(BJ)": 2.3, "r²SCAN-D4": 2.35, "B2GP-PLYP-D3(BJ)": 2.71}, {"member": "e⁻ + Nb(OEt)5 → Nb(OEt)4⁻ + OEt (X = OEt, ethoxo)", "note": "OEt keeps 1 imaginary mode, of up to 64i cm⁻¹, which pushing the atoms that way didn't remove.", "ωB97M-V": 3.12, "PBE0-D3(BJ)": 3.27, "r²SCAN-D4": 3.38, "B2GP-PLYP-D3(BJ)": 3.51}, {"member": "e⁻ + Nb(SH)5 → Nb(SH)4⁻ + SH (X = SH, sulfanyl)", "note": "ωB97M-V is 0.37 eV from CCSD(T) for this value, so the main value is unsure. CCSD(T) is unsure, since its triples move it by 0.74 eV for this value. Its own record has more doubts.", "ωB97M-V": -0.13, "PBE0-D3(BJ)": 0.18, "r²SCAN-D4": 0.33, "B2GP-PLYP-D3(BJ)": 0.52, "CCSD(T)": 0.24}], "agreement": {"margin": 0.05, "all methods": {"on_each_member's_sign": {"agree": 8, "disagree": 1, "too_close_to_tell": 1}, "on_each_pair's_order": {"agree": 43, "disagree": 1, "too_close_to_tell": 1}}, "PBE0-D3(BJ) against ωB97M-V": {"on_each_member's_sign": {"agree": 8, "disagree": 1, "too_close_to_tell": 1}, "on_each_pair's_order": {"agree": 45, "disagree": 0}, "mean_difference": 0.219, "mean_absolute_difference_as_percent_of_the_mean_size": 13.5, "mean_absolute_difference_in_changes_between_members_as_percent_of_their_mean_size": 11.5}, "r²SCAN-D4 against ωB97M-V": {"on_each_member's_sign": {"agree": 8, "disagree": 1, "too_close_to_tell": 1}, "on_each_pair's_order": {"agree": 44, "disagree": 1}, "mean_difference": 0.381, "mean_absolute_difference_as_percent_of_the_mean_size": 22.3, "mean_absolute_difference_in_changes_between_members_as_percent_of_their_mean_size": 16.3}, "B2GP-PLYP-D3(BJ) against ωB97M-V": {"on_each_member's_sign": {"agree": 8, "disagree": 1, "too_close_to_tell": 1}, "on_each_pair's_order": {"agree": 44, "disagree": 0, "too_close_to_tell": 1}, "mean_difference": 0.454, "mean_absolute_difference_as_percent_of_the_mean_size": 26.5, "mean_absolute_difference_in_changes_between_members_as_percent_of_their_mean_size": 17.2}, "CCSD(T) against ωB97M-V": {"on_each_member's_sign": {"agree": 6, "disagree": 1, "too_close_to_tell": 1}, "on_each_pair's_order": {"agree": 28, "disagree": 0}, "mean_difference": 0.238, "mean_absolute_difference_as_percent_of_the_mean_size": 16.3, "mean_absolute_difference_in_changes_between_members_as_percent_of_their_mean_size": 9.1}}}]}